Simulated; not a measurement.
{"formula": "Cs2KBO3", "space_group": "C2", "property": "refractive index and optical absorption", "method": {"name": "r²SCAN by independent particles, moved to HSE06's gap, without excitons, local fields, phonons or spin–orbit coupling", "program": "dft", "known_error": "In our tests on 54 crystals with direct gaps over 1.2 eV, it missed the refractive index measured below the gap by 3% on average, while Abbe numbers were about a quarter too high, and absorption near the edge was often only half the measured."}, "notes": ["The remaining notes are on the crystal's structure and ground state.", "The gap in r²SCAN is typically 20 to 30% too narrow, by our tests."], "structure": {"cell": {"a": 10.491, "b": 7.115, "c": 8.099, "beta": 101.94}, "sites": [["Cs", "2a", 0, 0, 0], ["Cs", "2b", 0, 0.338, 0.5], ["Cs", "4c", 0.1753, 0.8145, 0.6287], ["K", "4c", 0.1326, 0.4947, 0.9313], ["B", "4c", 0.2052, 0.7378, 0.2405], ["O", "4c", 0.096, 0.6286, 0.2478], ["O", "4c", 0.1961, 0.1642, 0.8328], ["O", "4c", 0.2177, 0.9211, 0.3018]], "relaxed_in": "r²SCAN", "starting_structure": "a calculated one from the Open Quantum Materials Database"}, "values": {"refractive_index_at_long_wavelengths": 1.66, "electronic_permittivity": 2.76, "refractive_index_at_589_nm": 1.68, "refractive_index_at_589_nm_by_polarisation": {"at 35° from c": 1.67, "at 23° from a": 1.69, "along b": 1.69}, "birefringence_at_long_wavelengths": 0.019, "birefringence_at_589_nm": 0.022, "abbe_number": 41, "onset_of_direct_absorption_at_1_per_μm_eV": 4.84, "onset_above_band_gap_eV": 0.81, "onset_of_direct_absorption_at_10_per_μm_eV": 5.57, "direct_absorption_at_589_nm_per_μm": 0, "efficiency_of_an_ideal_solar_cell_0.5_μm_thick_by_direct_absorption_percent": 0.0}, "ground_state": {"method": "r²SCAN", "program": "dft", "energy_above_hull_meV_per_atom": 18, "magnetic_order": "none"}, "notes_on_the_results": {"notes": ["Every transition is moved up by 0.92 eV, which makes the least direct gap 4.03 eV, as in HSE06. That is also its band gap.", "The transition across r²SCAN's least direct gap, at Γ, is weak: its Kane energy 2|p|²/m is 0.02 eV, as a mean over polarisations. No transition at that point up to 3.0 eV higher has a mean Kane energy of 1 eV.", "Direct absorption that is under 1 per μm, but can still matter in a thick piece, begins at the least direct gap of 4.03 eV.", "Some polarisation reaches 1 per μm at 4.76 eV, and at 5.25 eV all of them do, a spread of 0.50 eV. The first polarisation lies along b and the last at 35° from c, 90° apart.", "Up to 11 eV, the mean ε₂, smoothed by 0.1 eV, has peaks of 1.7 at 7.1 eV and 2.2 at 9.2 eV.", "The onsets share the error of HSE06's gap. In our tests on crystals other than halides to which it gave 4 to 6 eV, HSE06 missed 14 measured band gaps by 0.4 eV on average, nearly always too narrow, and 28 edges of absorption by as much, either way."]}, "run_times": {"this_property": ["HSE06 single point with band energies (14 atoms, 18 k-points, bands at 4 k-points): 16 s on 16 vCPUs (Intel Xeon).", "r²SCAN single point with independent-particle optics (14 atoms, 72 k-points, 36-point k-mesh for the optics, 105 bands, k·p interpolation between the k-points): 46 s on 4 vCPUs (Intel Xeon).", "r²SCAN single point with independent-particle optics (14 atoms, 72 k-points, 1 k-point for the optics, 27 empty bands): 40 s on 4 vCPUs (Intel Xeon).", "Together these used 10 vCPU-minutes."]}}